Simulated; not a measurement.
{"formula": "GeAs2Se4", "space_group": "R-3m", "property": "large polarons", "method": {"name": "r²SCAN+rVV10, by Fröhlich's model and Feynman's solution of it, from the band masses, the Born charges and the vibrations at Γ, with the response to a field in r²SCAN", "program": "dft", "known_error": "In our tests on six simple semiconductors and halides, the electrons' coupling lay within 20% of the value that follows from measurements in five (listed by Devreese, arXiv:cond-mat/0004497) and was half of it in CuCl (whose measured phonon we took from memory), and holes, edges of d or f bands and compounds of Pb, Bi or Po weren't tested."}, "notes": ["Spin–orbit coupling is left out. Where an edge is made of the levels of As or Se, other than s levels, it can change that carrier's mass severalfold, and the other values change with the mass.", "Masses are in electron masses, at the polar phonons' energy from each band edge, and α is the Fröhlich coupling. The model leaves out short-range forces, which can trap a carrier whatever its α.", "Here k is in the reciprocal vectors of the cell that is given."], "caution": "Some of these results are doubtful; see the notes after them.", "values": {"electron_frohlich_coupling": null, "electron_polaron_binding_meV": null, "electron_polaron_mass_m_e": null, "hole_frohlich_coupling": null, "hole_polaron_binding_meV": null, "hole_polaron_mass_m_e": null, "mean_longitudinal_polar_phonon_meV": null}, "structure": {"cell": {"a": 3.82, "c": 37.696}, "sites": [["Ge", "3a", 0, 0, 0], ["As", "6c", 0, 0, 0.4239], ["Se", "6c", 0, 0, 0.1282], ["Se", "6c", 0, 0, 0.2896]], "relaxed_in": "r²SCAN+rVV10", "starting_structure": "a calculated one, made by putting other elements into a structure from the Materials Project or the Crystallography Open Database and relaxing it with the learned potential PET-OMat"}, "ground_state": {"method": "r²SCAN+rVV10", "program": "dft", "energy_above_hull_meV_per_atom": 73, "magnetic_order": "none"}, "notes_on_the_results": {"notes": ["A vibration at Γ is imaginary, at 64i cm⁻¹, so the crystal would distort. That vibration's kinetic energy is 45% As, 41% Se and 13% Ge.", "ε∞ is 32.58. What follows is for the undistorted crystal, and leaves out any vibration that stays imaginary with the long wave's own field. By the others, 1/ε∞ − 1/ε₀, as a mean over directions, is 0.0398. The longitudinal polar modes that screen most lie between 6 and 24 meV. One mean stands for them only roughly. Of all this, only ε∞ counts as a value.", "Electrons, at the zone-boundary point k = (0, 0, 1.5): the conductivity mass is 0.17, and α uses ⟨√m⟩² = 0.19. Summed over the polar modes, α is 0.62, and with a mean phonon of 14 meV the length √(ħ/2mω) is 38.0 Å. The polaron is bound by 8.7 meV, and its mass is 0.19. By direction and band, the masses run from about 0.12 to 0.64 or more, so one mass stands for them only roughly. None of these numbers for the electrons counts as a value, since the crystal would distort, and since in r²SCAN+rVV10 another valley at a point near k = (0, 0.07, 0.4), or a flat stretch of the band, lies within 0.05 eV of their edge, and the model leaves that out.", "Holes, at a point near k = (0.2, 0, 1.05): the conductivity mass is 0.26, and α uses ⟨√m⟩² = 0.32. Summed over the polar modes, α is 0.65, and with a mean phonon of 17 meV the length √(ħ/2mω) is 26.9 Å. The polaron is bound by 10.8 meV, and its mass is 0.31. With the band's anisotropy, the coupling is taken to add to the polaron's mass as α = 0.90 would in a round band. By direction and band, the masses run from about 0.14 to 1.4 or more, so one mass stands for them only roughly. None of these numbers for the holes counts as a value, since the crystal would distort, and since in r²SCAN+rVV10 another valley at the zone-boundary point k = (0, 0, 1.5), or a flat stretch of the band, lies within 0.05 eV of their edge, and the model leaves that out.", "With so narrow a calculated gap, ε∞ and a light band's mass can be far off, and the polarons' values with them.", "The remaining notes are on the crystal's structure and ground state.", "At its size, the gap in r²SCAN+rVV10 is typically 20 to 40% too narrow, by our tests, and can be under half the real one."]}, "run_times": {"this_property": ["r²SCAN+rVV10 finite-difference Γ-point phonons with their ground state (7 atoms, 256 k-points): 37 s on 16 vCPUs (AMD EPYC).", "r²SCAN DFPT permittivity and Born charges with their ground state (7 atoms, 256 k-points, 1,352-point k-mesh for the density and further k-points of its own for the field's response): 2.9 min on 4 vCPUs (AMD EPYC 9R45).", "r²SCAN+rVV10 single point with band energies, 7 runs (7 atoms, 128 k-points): from 6 s (bands at 11 k-points) to 17 s (bands at 16 k-points) on 4 vCPUs, summing to 60 s.", "r²SCAN+rVV10 single point with band energies (7 atoms, 128 k-points, bands at 197 k-points): 8 s on 16 vCPUs (AMD EPYC).", "Together these used 27 vCPU-minutes."]}}